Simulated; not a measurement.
{"formula": "Zr5Te4", "space_group": "I4/m", "property": "lattice thermal conductivity", "of": {"temperature_K": 300}, "method": {"name": "the phonons' Boltzmann equation with three-phonon, four-phonon and isotope scattering but none by electrons, and wave-like tunnelling between branches, on forces from r²SCAN", "program": "The DFT code, phono3py 4.13 and FourPhonon 1.3, with our own scripts for the force constants", "known_error": "In our test on six metals, against the lattice's part in published calculations that have the electrons' scattering, three came within 15% and three were about 2 to 4 times too high, and four carbides and nitrides that we checked for their high values were 4 to 9 times too high."}, "notes": ["The conductivity is a mean over directions, for the perfect lattice as it is at 0 K, whether or not that survives to this temperature.", "The force constants were fitted to the forces in 132 randomly displaced supercells, without the long-range forces of Born charges, which need a gap.", "In r²SCAN the crystal has no gap, or one of under 0.1 eV. Heat that electrons carry, which is most of a good metal's, is left out, and so is their scattering of phonons. In our test, InAs, InSb and black phosphorus, whose calculated gaps are under 0.1 eV, came within 13% of their measured conductivities. Cu, TiC and θ-TaN came within 15% of the lattice's part in published calculations that have that scattering, but W was 4 times as high. Al was about 2 to 3.5 times as high as published even without it.", "The strongest bonds set the cubic forces' share, which says little of a loosely held atom.", "The carriers' medians are weighted by the heat that each mode carries, and that of the free path needn't be the product of the other two. These medians follow whichever modes still carry the heat, so more scattering can raise them.", "Branches are counted from the lowest at each wavevector.", "The phonons' mesh has 850 wavevectors, and a listed mode's share of the heat is that of all its equivalent wavevectors together. The modes nearest Γ also stand for the longer waves that the mesh misses, so their shares, and those of the lowest frequencies, depend on the mesh.", "Tunnelling between branches is in the conductivity, and is left out of the shares of the heat and of the medians. Tunnelling isn't calculated again for any figure in grains, with one isotope or without four-phonon scattering.", "The grains' walls are taken to scatter every phonon.", "The heat capacity and the diffusivity too are the vibrations' alone.", "The supercells' electrons are smeared by 0.2 eV, which weakens any anomaly that comes from the Fermi surface.", "Wavevectors q are in the reciprocal axes of the conventional cell.", "The values leave out spin–orbit coupling."], "caution": "Some of these results are doubtful; see the notes after them.", "values": {"conductivity_W_per_m_K": 5.0, "conductivity_by_axis_W_per_m_K": {"a": 4.1, "b": 4.1, "c": 6.8}, "isotopically_pure_conductivity_W_per_m_K": 5.1, "conductivity_in_100_nm_grains_W_per_m_K": 3.1, "lattice_thermal_diffusivity_mm2_per_s": 3.2, "isochoric_heat_capacity_MJ_per_m3_K": 1.56, "heat_carriers": {"median_free_path_nm": 42, "median_speed_km_per_s": 2.1, "median_lifetime_ps": 20, "percent_of_heat_capacity_that_carries_half_the_heat": 1.6}, "frequency_below_which_heat_is_carried_cm-1": {"50%": 46, "90%": 116}, "percent_of_heat_by_frequency_cm-1": {"0 to 20": 13, "20 to 40": 29, "40 to 60": 23, "60 to 80": 13, "80 to 100": 8, "100 to 120": 5, "120 to 140": 3, "140 to 160": 2, "over 160": 3}, "percent_of_heat_by_branch": {"1": 27, "2": 24, "3": 25, "4": 3, "5": 2, "6": 2, "7 to 27": 17}, "modes_that_carry_the_most_heat": [{"branch": 3, "at": "q = (1/5, 0, 0)", "equivalent_wavevectors": 4, "frequency_cm-1": 24, "speed_km_per_s": 3.8, "lifetime_ps": 98, "percent_of_heat": 4.8}, {"branch": 1, "at": "q = (1/5, 0, 1/17)", "equivalent_wavevectors": 8, "frequency_cm-1": 17, "speed_km_per_s": 2.1, "lifetime_ps": 150, "percent_of_heat": 3.7}, {"branch": 3, "at": "q = (1/5, 0, 1/17)", "equivalent_wavevectors": 8, "frequency_cm-1": 32, "speed_km_per_s": 3.9, "lifetime_ps": 37, "percent_of_heat": 3.1}, {"branch": 1, "at": "q = (1/5, 0, 0)", "equivalent_wavevectors": 4, "frequency_cm-1": 14, "speed_km_per_s": 2.4, "lifetime_ps": 120, "percent_of_heat": 2.3}, {"branch": 3, "at": "q = (0, 0, 1/17)", "equivalent_wavevectors": 2, "frequency_cm-1": 20, "speed_km_per_s": 3.9, "lifetime_ps": 110, "percent_of_heat": 2.2}, {"branch": 2, "at": "q = (1/5, 0, 1/17)", "equivalent_wavevectors": 8, "frequency_cm-1": 19, "speed_km_per_s": 2.5, "lifetime_ps": 60, "percent_of_heat": 2.1}, {"branch": 2, "at": "q = (1/5, 0, 0)", "equivalent_wavevectors": 4, "frequency_cm-1": 16, "speed_km_per_s": 2.5, "lifetime_ps": 83, "percent_of_heat": 1.8}, {"branch": 3, "at": "q = (1/5, 1/5, 1/17)", "equivalent_wavevectors": 8, "frequency_cm-1": 40, "speed_km_per_s": 3.5, "lifetime_ps": 26, "percent_of_heat": 1.6}], "heat_capacity_weighted_anharmonic_linewidth_percent_of_frequency": 0.67, "cubic_forces_at_classical_thermal_displacements_percent_of_harmonic": 16, "four_phonon_percent_of_heat_carrying_phonons_scattering": 3, "tunnelling_percent_of_conductivity": 2}, "structure": {"cell": {"a": 10.86, "c": 3.882}, "sites": [["Zr", "2a", 0, 0, 0], ["Zr", "8h", 0.3092, 0.3691, 0], ["Te", "8h", 0.0529, 0.2795, 0]], "relaxed_in": "r²SCAN", "starting_structure": "a measured one from the Crystallography Open Database"}, "ground_state": {"method": "r²SCAN", "program": "dft", "energy_above_hull_meV_per_atom": 0, "magnetic_order": "none"}, "notes_on_the_results": {"notes": ["Its phonons live so long that scattering by electrons, which is left out, may well dominate. So the conductivity may be several times too high, and fall too fast with temperature.", "The conductivity would be 3% higher without four-phonon scattering, and unchanged in the relaxation-time approximation.", "Our own correction for the longest sound waves, which phono3py's mesh samples poorly, gives 11% of the conductivity.", "A separate calculation of its harmonic spectrum, by frozen waves, found no imaginary mode at its own wavevectors."]}, "run_times": {"this_property": ["Drawing of randomly displaced supercells: 1 s on 4 vCPUs (AMD EPYC).", "r²SCAN single point, 136 runs: from 13 s (27 atoms, 3×3×3 k-mesh) to 3.1 min (45 atoms, 3×3×3 k-mesh) on 16 vCPUs, summing to 87 min.", "phono3py and FourPhonon, phonon Boltzmann transport with three-phonon scattering and randomly sampled four-phonon processes, after a fit of force constants to given forces (9 atoms, 850 three-phonon q-points): 3.8 min on 16 vCPUs (Intel Xeon).", "Together these used 24 vCPU-hours."]}}